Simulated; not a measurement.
{"material": "amorphous Ca₀.₈Ge₀.₂O₁.₂ on SiGe", "family": "amorphous insulators on silicon, germanium and other cubic channels", "design": {"channel": "SiGe", "host": "Ca", "guest": "Ge", "share": 0.2, "nitrogen": 0}, "what": "one periodic stack of amorphous Ca₀.₈Ge₀.₂O₁.₂ and SiGe(001), with two interfaces", "formula": "Ca48Ge56O88Si44", "method": "A stack is periodic, with two abrupt interfaces on SiGe(001), and has no native oxide, interlayer, hydrogen or fixed charge. The insulator has just enough extra anions to take the electrons of the faces' cut bonds. The channel is an unstrained, ordered cell of eight atoms, and not a random alloy. The insulator was melted and quenched between the faces by the learned potential PET-MAD, with every mass set to 25 u, under restraints that keep the channel whole, its back bonds free of anions, the anions apart and the film unpolarised. Then r²SCAN relaxed it for up to about eight steps at one k-point, with the channel's inner planes held, and lined up the two sides by the potentials at their atoms. The insulator's edges are medians over 6 cells of the glass alone, which PET-MAD quenched and r²SCAN relaxed. They are from PBE0 with 1/ε∞ of exact exchange, in one snapshot of PET-MAD's zero-point and 300 K vibrations. The channel's edges are HSE06's at r²SCAN's lattice, with the valence edge raised as spin–orbit coupling raises r²SCAN's. The code is our DFT code, but for the channel's lattice and spin–orbit shift and the glass's ε∞, which are VASP's.", "check_against_measurements": {"summary": "This method failed its check, against internal photoemission from one group on 12 channels and photoemission from seven groups on silicon. Between channels, a change in the insulator's conduction edge over the channel's valence edge was 0.68 eV off (root mean square), where 0.5 was allowed and predicting no change gives 0.70. A change of insulator was 0.69 eV off for electrons, against 0.64, and 0.87 for holes, against 0.92. Without silica, both were about twice as far off as predicting no change. Against internal photoemission, the conduction edges of insulators other than silica lay 0.5 eV too low on silicon, on average, and 0.5 eV too high on germanium. Barriers for holes were 0.7 eV too high on average, and Al₂O₃'s and HfO₂'s on silicon 0.9 to 2.3 eV too high. Nine of the alloy channels weren't compared, SiGe among them. The channel's gap, which the barrier for electrons subtracts, is unchecked, as are the density, the permittivity and the bonds.", "properties": {}}, "caveats": ["The potential feels no long-range field, and it sets where the ions near the interface end up, and so the interface's dipole. Melting eight pairs again in r²SCAN moved their mean barriers by up to 0.7 eV, and the standard errors leave that out.", "A stack has a gap if r²SCAN gives it over 0.3 eV at its one k-point. The others are averaged in, and the mean is unsound if they are the majority.", "By our own rule, a cell is partly crystallised if its cations' strongest Bragg peak is over half a perfect crystal's. Glassy ones have 0.15 to 0.4 of it, and some lie between.", "The hybrid's gaps of these glasses can miss those of real films by about 2 eV either way. Silica's is 9.9 eV against a measured 8.9 (Afanas'ev and Stesmans, 2000)."], "this_stack": {"electron_barrier_ev": 0.995, "hole_barrier_ev": 3.445, "r2scan_gap_at_one_k_point_ev": 0.866}, "mean_of_all_stacks": {"electron_barrier_ev": 1.367, "hole_barrier_ev": 3.074, "percent_with_a_gap": 90.0}, "partly_crystallised": false, "strongest_bragg_peak_of_the_cations": 0.173, "mean_atom_of_the_channel_faces": {"bonds_to_insulator_anions": 2.062, "bonds_to_insulator_cations": 0.0, "bonds_along_the_face": 0.0, "share_with_under_four_bonds": 0.0}, "largest_force_left_ev_angstrom": 0.071, "quench_ps": 14.1, "structure_from_learned_potential": {"lattice_angstrom": [[11.106, 0.0, 0.0], [0.0, 11.106, 0.0], [0.0, 0.0, 34.539]], "sites_fractional": [["Si", 0.9753, 0.9672, 0.4059], ["Ge", 0.2586, 0.2686, 0.3901], ["Si", 0.0443, 0.5148, 0.4044], ["Ge", 0.2402, 0.7421, 0.4028], ["Si", 0.5669, 0.0061, 0.4295], ["Ge", 0.7456, 0.2408, 0.4037], ["Si", 0.4883, 0.4618, 0.3995], ["Ge", 0.7638, 0.7599, 0.4042], ["Si", 0.12, 0.3871, 0.3559], ["Ge", 0.3918, 0.1078, 0.3627], ["Si", 0.1148, 0.8705, 0.3621], ["Ge", 0.3908, 0.6271, 0.3652], ["Si", 0.6246, 0.3646, 0.3588], ["Ge", 0.8835, 0.1188, 0.3644], ["Si", 0.6154, 0.8872, 0.3697], ["Ge", 0.8885, 0.6211, 0.3656], ["Si", 0.0002, 0.248, 0.3218], ["Ge", 0.2451, 0.0009, 0.3225], ["Si", 0.0003, 0.7457, 0.3216], ["Ge", 0.2559, 0.5109, 0.3209], ["Si", 0.4987, 0.2428, 0.3203], ["Ge", 0.7446, 0.0005, 0.3243], ["Si", 0.5074, 0.7571, 0.3247], ["Ge", 0.7513, 0.5018, 0.3234], ["Si", 0.1223, 0.125, 0.2814], ["Ge", 0.3778, 0.375, 0.2814], ["Si", 0.1223, 0.625, 0.2814], ["Ge", 0.3778, 0.875, 0.2814], ["Si", 0.6223, 0.125, 0.2814], ["Ge", 0.8778, 0.375, 0.2814], ["Si", 0.6223, 0.625, 0.2814], ["Ge", 0.8778, 0.875, 0.2814], ["Si", 0.0027, 0.0, 0.2412], ["Ge", 0.2472, 0.25, 0.2412], ["Si", 0.0027, 0.5, 0.2412], ["Ge", 0.2472, 0.75, 0.2412], ["Si", 0.5027, 0.0, 0.2412], ["Ge", 0.7472, 0.25, 0.2412], ["Si", 0.5027, 0.5, 0.2412], ["Ge", 0.7472, 0.75, 0.2412], ["Si", 0.1223, 0.375, 0.201], ["Ge", 0.3778, 0.125, 0.201], ["Si", 0.1223, 0.875, 0.201], ["Ge", 0.3778, 0.625, 0.201], ["Si", 0.6223, 0.375, 0.201], ["Ge", 0.8778, 0.125, 0.201], ["Si", 0.6223, 0.875, 0.201], ["Ge", 0.8778, 0.625, 0.201], ["Si", 0.0027, 0.25, 0.1608], ["Ge", 0.2472, 0.0, 0.1608], ["Si", 0.0027, 0.75, 0.1608], ["Ge", 0.2472, 0.5, 0.1608], ["Si", 0.5027, 0.25, 0.1608], ["Ge", 0.7472, 0.0, 0.1608], ["Si", 0.5027, 0.75, 0.1608], ["Ge", 0.7472, 0.5, 0.1608], ["Si", 0.1223, 0.125, 0.1206], ["Ge", 0.3778, 0.375, 0.1206], ["Si", 0.1223, 0.625, 0.1206], ["Ge", 0.3778, 0.875, 0.1206], ["Si", 0.6223, 0.125, 0.1206], ["Ge", 0.8778, 0.375, 0.1206], ["Si", 0.6223, 0.625, 0.1206], ["Ge", 0.8778, 0.875, 0.1206], ["Si", 0.0039, 0.0051, 0.0803], ["Ge", 0.2427, 0.252, 0.079], ["Si", 0.0042, 0.5042, 0.0798], ["Ge", 0.2511, 0.7446, 0.0809], ["Si", 0.5041, 0.0038, 0.0805], ["Ge", 0.7456, 0.25, 0.0779], ["Si", 0.512, 0.495, 0.0798], ["Ge", 0.7509, 0.7451, 0.0798], ["Si", 0.1248, 0.3875, 0.0381], ["Ge", 0.3822, 0.1326, 0.0403], ["Si", 0.1298, 0.878, 0.0431], ["Ge", 0.3915, 0.6245, 0.0423], ["Si", 0.6245, 0.375, 0.0341], ["Ge", 0.8905, 0.1383, 0.0387], ["Si", 0.6301, 0.8799, 0.0424], ["Ge", 0.8884, 0.6296, 0.0376], ["Si", 0.9906, 0.2856, 0.9965], ["Ge", 0.2747, 0.9802, 0.0024], ["Si", 0.003, 0.7762, 0.0006], ["Ge", 0.2817, 0.4928, 0.9991], ["Si", 0.4751, 0.2667, 0.9956], ["Ge", 0.7806, 0.984, 0.0028], ["Si", 0.4954, 0.7684, 0.0045], ["Ge", 0.7764, 0.4925, 0.9937], ["O", 0.2515, 0.8312, 0.7189], ["Ca", 0.8168, 0.2316, 0.825], ["Ca", 0.5714, 0.2109, 0.7464], ["O", 0.9119, 0.1842, 0.8873], ["Ca", 0.6405, 0.5091, 0.7055], ["Ca", 0.129, 0.4939, 0.8144], ["Ca", 0.3128, 0.6348, 0.727], ["O", 0.5603, 0.2142, 0.5217], ["O", 0.5538, 0.6289, 0.8443], ["O", 0.927, 0.7941, 0.5192], ["O", 0.0704, 0.3874, 0.8761], ["O", 0.0019, 0.812, 0.6997], ["Ca", 0.8036, 0.794, 0.5793], ["O", 0.2186, 0.6147, 0.8647], ["O", 0.5874, 0.1287, 0.6316], ["O", 0.8074, 0.2876, 0.4474], ["Ca", 0.7607, 0.2888, 0.5125], ["Ca", 0.004, 0.2299, 0.4629], ["Ca", 0.8911, 0.128, 0.5797], ["O", 0.4715, 0.6831, 0.5154], ["O", 0.513, 0.1884, 0.9591], ["Ca", 0.2629, 0.7655, 0.9373], ["Ca", 0.5706, 0.922, 0.8435], ["Ca", 0.5585, 0.929, 0.9359], ["O", 0.8255, 0.3216, 0.578], ["O", 0.2503, 0.3284, 0.8094], ["Ca", 0.0624, 0.9729, 0.5169], ["Ca", 0.2848, 0.8946, 0.5967], ["Ca", 0.044, 0.0422, 0.9363], ["Ca", 0.1232, 0.2075, 0.6355], ["O", 0.2332, 0.4361, 0.7252], ["O", 0.1455, 0.6143, 0.4201], ["O", 0.4248, 0.8819, 0.7929], ["O", 0.0807, 0.5811, 0.5186], ["O", 0.5278, 0.0395, 0.7117], ["O", 0.0118, 0.4483, 0.4447], ["Ca", 0.0247, 0.0018, 0.8401], ["O", 0.6235, 0.7012, 0.5847], ["O", 0.1192, 0.3125, 0.5213], ["Ge", 0.3239, 0.3499, 0.6944], ["O", 0.9899, 0.4099, 0.7716], ["O", 0.2664, 0.5637, 0.954], ["Ca", 0.8673, 0.7522, 0.9245], ["Ca", 0.0537, 0.7385, 0.8571], ["O", 0.8974, 0.8735, 0.9867], ["O", 0.1122, 0.1108, 0.5745], ["O", 0.37, 0.376, 0.4094], ["O", 0.695, 0.8211, 0.891], ["O", 0.3368, 0.2242, 0.566], ["Ca", 0.1364, 0.2437, 0.7624], ["Ge", 0.0517, 0.2343, 0.8678], ["O", 0.3761, 0.6963, 0.5994], ["O", 0.8879, 0.3772, 0.978], ["Ca", 0.6144, 0.5791, 0.4849], ["Ca", 0.524, 0.328, 0.6357], ["Ca", 0.8841, 0.9822, 0.6837], ["O", 0.3789, 0.3707, 0.9821], ["Ge", 0.4491, 0.3143, 0.5412], ["Ge", 0.043, 0.7114, 0.5453], ["O", 0.9743, 0.9, 0.8931], ["Ge", 0.1466, 0.8061, 0.6799], ["O", 0.7547, 0.5526, 0.9464], ["Ge", 0.3012, 0.9796, 0.7995], ["O", 0.5186, 0.4056, 0.5746], ["Ca", 0.3424, 0.0671, 0.8991], ["Ca", 0.2042, 0.4548, 0.4799], ["Ca", 0.6037, 0.6479, 0.9076], ["O", 0.6301, 0.1395, 0.4245], ["Ca", 0.4257, 0.8691, 0.4885], ["O", 0.5545, 0.7288, 0.9644], ["O", 0.5781, 0.0656, 0.887], ["O", 0.1528, 0.82, 0.5528], ["O", 0.065, 0.2191, 0.9642], ["Ca", 0.5843, 0.2545, 0.9014], ["O", 0.1436, 0.6392, 0.7685], ["O", 0.7362, 0.0166, 0.9558], ["O", 0.1731, 0.9301, 0.65], ["O", 0.4813, 0.3446, 0.7074], ["Ge", 0.4812, 0.7341, 0.5627], ["O", 0.7172, 0.3666, 0.8649], ["O", 0.3607, 0.0911, 0.8319], ["Ca", 0.0518, 0.5433, 0.7172], ["O", 0.1519, 0.1232, 0.8838], ["O", 0.9317, 0.1486, 0.6478], ["O", 0.0362, 0.0211, 0.4448], ["O", 0.4022, 0.8551, 0.8924], ["O", 0.7733, 0.4997, 0.5174], ["O", 0.6862, 0.8454, 0.7873], ["O", 0.3363, 0.4073, 0.6475], ["Ca", 0.7633, 0.6892, 0.8275], ["O", 0.5125, 0.6698, 0.7087], ["Ca", 0.215, 0.5381, 0.6198], ["O", 0.8688, 0.8787, 0.4225], ["O", 0.2325, 0.0761, 0.505], ["O", 0.0625, 0.7341, 0.9607], ["Ca", 0.2408, 0.0347, 0.4391], ["O", 0.8547, 0.4591, 0.7074], ["O", 0.3869, 0.8615, 0.9896], ["O", 0.1798, 0.6523, 0.6712], ["O", 0.0614, 0.3979, 0.622], ["O", 0.1891, 0.889, 0.8213], ["O", 0.4371, 0.0431, 0.4479], ["O", 0.622, 0.9236, 0.4638], ["Ca", 0.8728, 0.4414, 0.901], ["Ge", 0.3729, 0.2549, 0.8293], ["Ca", 0.7864, 0.0136, 0.8928], ["Ca", 0.7993, 0.9507, 0.4933], ["O", 0.0242, 0.1969, 0.8181], ["Ca", 0.251, 0.4472, 0.9013], ["O", 0.8974, 0.6254, 0.8729], ["O", 0.3793, 0.3778, 0.5015], ["O", 0.4419, 0.9225, 0.6473], ["O", 0.9654, 0.6534, 0.5856], ["O", 0.7431, 0.6846, 0.4483], ["Ca", 0.469, 0.2529, 0.4577], ["O", 0.7567, 0.9747, 0.561], ["O", 0.8738, 0.0024, 0.7474], ["Ge", 0.5705, 0.0051, 0.6624], ["Ca", 0.3678, 0.7274, 0.8419], ["O", 0.5035, 0.2794, 0.8027], ["O", 0.4565, 0.8933, 0.5555], ["O", 0.9062, 0.1204, 0.5112], ["O", 0.5547, 0.4575, 0.4405], ["Ge", 0.2005, 0.1883, 0.5396], ["Ge", 0.8187, 0.9316, 0.788], ["Ge", 0.8393, 0.4267, 0.7572], ["O", 0.9306, 0.8315, 0.8072], ["Ca", 0.9897, 0.4343, 0.5624], ["Ca", 0.6976, 0.4936, 0.5808], ["Ca", 0.6077, 0.4505, 0.8185], ["O", 0.2384, 0.0587, 0.7612], ["O", 0.2484, 0.2095, 0.6919], ["Ca", 0.8634, 0.3485, 0.6463], ["O", 0.28, 0.8247, 0.4442], ["O", 0.7897, 0.0325, 0.8264], ["O", 0.6747, 0.4553, 0.6453], ["Ca", 0.3127, 0.0156, 0.6981], ["O", 0.2318, 0.9862, 0.953], ["O", 0.2009, 0.2383, 0.4373], ["O", 0.7499, 0.5425, 0.7777], ["Ca", 0.5523, 0.8437, 0.7401], ["Ca", 0.5773, 0.0537, 0.5678], ["O", 0.3906, 0.2951, 0.8784], ["Ca", 0.902, 0.5976, 0.4794], ["O", 0.7434, 0.3023, 0.7661], ["Ca", 0.0856, 0.8283, 0.7619], ["Ca", 0.528, 0.7328, 0.6469], ["O", 0.6893, 0.8998, 0.6655]]}, "structure_after_r2scan": {"lattice_angstrom": [[11.106, 0.0, 0.0], [0.0, 11.106, 0.0], [0.0, 0.0, 34.539]], "sites_fractional": [["Si", 0.9736, 0.9649, 0.4039], ["Ge", 0.258, 0.2667, 0.3894], ["Si", 0.043, 0.5117, 0.4026], ["Ge", 0.2359, 0.7395, 0.4022], ["Si", 0.5647, 0.9987, 0.4293], ["Ge", 0.7421, 0.2364, 0.4035], ["Si", 0.4855, 0.4598, 0.399], ["Ge", 0.7637, 0.7573, 0.4033], ["Si", 0.121, 0.3839, 0.3553], ["Ge", 0.391, 0.1075, 0.3623], ["Si", 0.1138, 0.8674, 0.3612], ["Ge", 0.3892, 0.6273, 0.3656], ["Si", 0.6215, 0.3613, 0.359], ["Ge", 0.8825, 0.1193, 0.364], ["Si", 0.6165, 0.8826, 0.3701], ["Ge", 0.8865, 0.6194, 0.3652], ["Si", 0.9992, 0.2476, 0.321], ["Ge", 0.244, 0.0005, 0.3221], ["Si", 0.9986, 0.7438, 0.3208], ["Ge", 0.256, 0.5099, 0.3207], ["Si", 0.4961, 0.2417, 0.3198], ["Ge", 0.7434, 0.9983, 0.3242], ["Si", 0.506, 0.7562, 0.3244], ["Ge", 0.7491, 0.4987, 0.3232], ["Si", 0.1223, 0.125, 0.2814], ["Ge", 0.3778, 0.375, 0.2814], ["Si", 0.1223, 0.625, 0.2814], ["Ge", 0.3778, 0.875, 0.2814], ["Si", 0.6223, 0.125, 0.2814], ["Ge", 0.8778, 0.375, 0.2814], ["Si", 0.6223, 0.625, 0.2814], ["Ge", 0.8778, 0.875, 0.2814], ["Si", 0.0027, 0.0, 0.2412], ["Ge", 0.2472, 0.25, 0.2412], ["Si", 0.0027, 0.5, 0.2412], ["Ge", 0.2472, 0.75, 0.2412], ["Si", 0.5027, 0.0, 0.2412], ["Ge", 0.7472, 0.25, 0.2412], ["Si", 0.5027, 0.5, 0.2412], ["Ge", 0.7472, 0.75, 0.2412], ["Si", 0.1223, 0.375, 0.201], ["Ge", 0.3778, 0.125, 0.201], ["Si", 0.1223, 0.875, 0.201], ["Ge", 0.3778, 0.625, 0.201], ["Si", 0.6223, 0.375, 0.201], ["Ge", 0.8778, 0.125, 0.201], ["Si", 0.6223, 0.875, 0.201], ["Ge", 0.8778, 0.625, 0.201], ["Si", 0.0027, 0.25, 0.1608], ["Ge", 0.2472, 0.0, 0.1608], ["Si", 0.0027, 0.75, 0.1608], ["Ge", 0.2472, 0.5, 0.1608], ["Si", 0.5027, 0.25, 0.1608], ["Ge", 0.7472, 0.0, 0.1608], ["Si", 0.5027, 0.75, 0.1608], ["Ge", 0.7472, 0.5, 0.1608], ["Si", 0.1223, 0.125, 0.1206], ["Ge", 0.3778, 0.375, 0.1206], ["Si", 0.1223, 0.625, 0.1206], ["Ge", 0.3778, 0.875, 0.1206], ["Si", 0.6223, 0.125, 0.1206], ["Ge", 0.8778, 0.375, 0.1206], ["Si", 0.6223, 0.625, 0.1206], ["Ge", 0.8778, 0.875, 0.1206], ["Si", 0.0024, 0.0052, 0.0802], ["Ge", 0.2435, 0.2503, 0.079], ["Si", 0.0045, 0.5025, 0.0795], ["Ge", 0.2496, 0.7458, 0.0815], ["Si", 0.5033, 0.003, 0.0804], ["Ge", 0.7459, 0.2499, 0.0784], ["Si", 0.5099, 0.4964, 0.0803], ["Ge", 0.7511, 0.7442, 0.0802], ["Si", 0.1222, 0.3813, 0.0376], ["Ge", 0.3824, 0.1313, 0.0393], ["Si", 0.1274, 0.8764, 0.0431], ["Ge", 0.3845, 0.6221, 0.0426], ["Si", 0.6238, 0.3761, 0.0356], ["Ge", 0.8855, 0.1348, 0.0376], ["Si", 0.6269, 0.875, 0.0425], ["Ge", 0.8865, 0.6283, 0.0374], ["Si", 0.9872, 0.2803, 0.9956], ["Ge", 0.2718, 0.9782, 0.0023], ["Si", 1.0, 0.7748, 0.0008], ["Ge", 0.2771, 0.4877, 0.9992], ["Si", 0.4792, 0.2705, 0.997], ["Ge", 0.7741, 0.9788, 0.0023], ["Si", 0.4901, 0.7634, 0.0053], ["Ge", 0.7739, 0.4883, 0.9946], ["O", 0.2369, 0.8154, 0.7177], ["Ca", 0.8047, 0.2213, 0.8242], ["Ca", 0.5588, 0.1991, 0.7464], ["O", 0.8979, 0.1714, 0.8868], ["Ca", 0.6261, 0.4953, 0.7032], ["Ca", 0.118, 0.4769, 0.8134], ["Ca", 0.2998, 0.6226, 0.7266], ["O", 0.5557, 0.2076, 0.5211], ["O", 0.5396, 0.6134, 0.8452], ["O", 0.919, 0.783, 0.5164], ["O", 0.0575, 0.373, 0.8748], ["O", 0.9875, 0.8001, 0.6999], ["Ca", 0.791, 0.7786, 0.5744], ["O", 0.204, 0.5946, 0.8627], ["O", 0.5742, 0.1166, 0.6315], ["O", 0.8055, 0.2867, 0.4469], ["Ca", 0.7536, 0.2803, 0.5109], ["Ca", 0.9999, 0.2222, 0.4609], ["Ca", 0.8857, 0.1138, 0.5775], ["O", 0.4619, 0.6771, 0.5146], ["O", 0.528, 0.1993, 0.9605], ["Ca", 0.2586, 0.7582, 0.9403], ["Ca", 0.5518, 0.9045, 0.8446], ["Ca", 0.5498, 0.9139, 0.9362], ["O", 0.8156, 0.3088, 0.5764], ["O", 0.2393, 0.3105, 0.8069], ["Ca", 0.0571, 0.9597, 0.5117], ["Ca", 0.2686, 0.8888, 0.5953], ["Ca", 0.0331, 0.031, 0.9371], ["Ca", 0.1113, 0.199, 0.6352], ["O", 0.2221, 0.4269, 0.7236], ["O", 0.1433, 0.6107, 0.4191], ["O", 0.4076, 0.8626, 0.7917], ["O", 0.0721, 0.5697, 0.5178], ["O", 0.5067, 0.0296, 0.7121], ["O", 0.0103, 0.4426, 0.4427], ["Ca", 0.0108, 0.9876, 0.8398], ["O", 0.6095, 0.6904, 0.5844], ["O", 0.1131, 0.3018, 0.5209], ["Ge", 0.3084, 0.334, 0.6941], ["O", 0.9773, 0.3942, 0.7698], ["O", 0.2593, 0.555, 0.9533], ["Ca", 0.8552, 0.7416, 0.926], ["Ca", 0.043, 0.7248, 0.8585], ["O", 0.8966, 0.8738, 0.9866], ["O", 0.1079, 0.1, 0.5743], ["O", 0.3657, 0.377, 0.4092], ["O", 0.6819, 0.8063, 0.8905], ["O", 0.3321, 0.2104, 0.5641], ["Ca", 0.1212, 0.2257, 0.7619], ["Ge", 0.0383, 0.2195, 0.8675], ["O", 0.3615, 0.6871, 0.5987], ["O", 0.8845, 0.374, 0.9779], ["Ca", 0.6098, 0.5799, 0.4836], ["Ca", 0.5073, 0.3135, 0.6344], ["Ca", 0.8659, 0.9665, 0.6822], ["O", 0.3777, 0.3687, 0.9828], ["Ge", 0.4414, 0.3047, 0.54], ["Ge", 0.0337, 0.7014, 0.5436], ["O", 0.9594, 0.889, 0.8931], ["Ge", 0.1308, 0.7912, 0.6791], ["O", 0.748, 0.5463, 0.947], ["Ge", 0.2848, 0.9602, 0.7993], ["O", 0.5045, 0.3968, 0.5744], ["Ca", 0.329, 0.0507, 0.8973], ["Ca", 0.1982, 0.444, 0.4784], ["Ca", 0.5917, 0.6319, 0.9087], ["O", 0.6337, 0.1308, 0.4266], ["Ca", 0.4156, 0.8664, 0.4886], ["O", 0.5434, 0.7184, 0.9646], ["O", 0.5593, 0.0504, 0.8875], ["O", 0.1427, 0.8113, 0.5504], ["O", 0.0568, 0.2154, 0.9616], ["Ca", 0.5702, 0.2423, 0.9], ["O", 0.1302, 0.6237, 0.7674], ["O", 0.7275, 0.0004, 0.9547], ["O", 0.1558, 0.9145, 0.6489], ["O", 0.4664, 0.3302, 0.706], ["Ge", 0.4673, 0.7244, 0.5622], ["O", 0.7059, 0.3554, 0.8649], ["O", 0.3491, 0.0741, 0.8298], ["Ca", 0.0388, 0.5288, 0.7162], ["O", 0.1379, 0.1072, 0.8827], ["O", 0.9194, 0.135, 0.6461], ["O", 0.0363, 0.0171, 0.4429], ["O", 0.3884, 0.8395, 0.8919], ["O", 0.7654, 0.4932, 0.5172], ["O", 0.6684, 0.8324, 0.7891], ["O", 0.3145, 0.3797, 0.6455], ["Ca", 0.7506, 0.6799, 0.8296], ["O", 0.4995, 0.6573, 0.7072], ["Ca", 0.2037, 0.524, 0.6192], ["O", 0.8649, 0.8797, 0.4213], ["O", 0.2263, 0.0655, 0.5037], ["O", 0.0573, 0.7312, 0.9605], ["Ca", 0.2398, 0.0316, 0.4368], ["O", 0.8379, 0.4509, 0.707], ["O", 0.3857, 0.8608, 0.9893], ["O", 0.1636, 0.6376, 0.6703], ["O", 0.0457, 0.3874, 0.6214], ["O", 0.1761, 0.8698, 0.8229], ["O", 0.435, 0.0385, 0.4476], ["O", 0.6135, 0.9119, 0.4639], ["Ca", 0.8614, 0.4286, 0.9019], ["Ge", 0.3597, 0.2387, 0.8285], ["Ca", 0.7736, 0.0007, 0.8921], ["Ca", 0.7915, 0.9414, 0.4913], ["O", 0.0103, 0.1833, 0.8177], ["Ca", 0.2356, 0.4334, 0.902], ["O", 0.8858, 0.6142, 0.8742], ["O", 0.3727, 0.3681, 0.5002], ["O", 0.4211, 0.9162, 0.6471], ["O", 0.9537, 0.6457, 0.5838], ["O", 0.7425, 0.6826, 0.4478], ["Ca", 0.4665, 0.2482, 0.4557], ["O", 0.7476, 0.9634, 0.5593], ["O", 0.837, 0.9912, 0.7448], ["Ge", 0.5503, 0.996, 0.6629], ["Ca", 0.3532, 0.7091, 0.8421], ["O", 0.4927, 0.2659, 0.8033], ["O", 0.4457, 0.8846, 0.5562], ["O", 0.9017, 0.1096, 0.5094], ["O", 0.552, 0.4545, 0.4402], ["Ge", 0.1937, 0.1762, 0.5387], ["Ge", 0.7998, 0.9204, 0.7874], ["Ge", 0.8264, 0.4184, 0.7569], ["O", 0.9165, 0.8237, 0.8055], ["Ca", 0.9782, 0.4249, 0.5613], ["Ca", 0.6844, 0.481, 0.58], ["Ca", 0.598, 0.4385, 0.8181], ["O", 0.2101, 0.033, 0.7617], ["O", 0.2288, 0.1953, 0.6943], ["Ca", 0.8492, 0.3324, 0.6448], ["O", 0.2722, 0.8215, 0.4442], ["O", 0.7766, 0.0226, 0.8257], ["O", 0.661, 0.4375, 0.6439], ["Ca", 0.2933, 0.0007, 0.6986], ["O", 0.2264, 0.9814, 0.9529], ["O", 0.1992, 0.2343, 0.4365], ["O", 0.7447, 0.5343, 0.7799], ["Ca", 0.5426, 0.8314, 0.7394], ["Ca", 0.5687, 0.0446, 0.5671], ["O", 0.3731, 0.2771, 0.8778], ["Ca", 0.8963, 0.5851, 0.4771], ["O", 0.7271, 0.2964, 0.7657], ["Ca", 0.0744, 0.812, 0.7619], ["Ca", 0.5131, 0.7282, 0.6463], ["O", 0.665, 0.8867, 0.6674]]}, "definitions": "The barrier for holes is the channel's valence edge less the insulator's, and that for electrons is the insulator's conduction edge less the channel's. By our own rule, the glass's valence edge passes over one filled level for every 20 anions, which in oxides usually puts it 0.2 to 0.7 eV under the highest, and with nitrogen can put it further. Its conduction edge passes over up to as many empty levels that are spread over fewer than ten atoms.", "run_times": ["r²SCAN and HSE06 on the channel's crystal in our DFT code (8 atoms): 40 s on 16 vCPUs (AMD EPYC).", "melt, quench and vibrations of the glass with PET-MAD, 6 runs (110 atoms): 808 to 2,620 s each on 4 vCPUs (AMD EPYC, Intel Xeon).", "r²SCAN relaxation of the glass in our DFT code, 6 runs (110 atoms): 103 to 399 s each on 16 vCPUs (AMD EPYC).", "levels of the glass in our DFT code, once with HSE06 and twice with dielectric-dependent PBE0, 6 runs (110 atoms): 391 to 839 s each on 16 vCPUs (AMD EPYC, Intel Xeon).", "melt and quench of the insulator on the channel with PET-MAD, 10 runs (236 atoms): 780 to 1,781 s each on 16 vCPUs (AMD EPYC, Intel Xeon).", "r²SCAN relaxation of the stack in our DFT code, 10 runs (236 atoms): 218 to 435 s each on 16 vCPUs (AMD EPYC, Intel Xeon)."]}